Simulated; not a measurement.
{"property": "capture of carriers at a defect's level", "host": "α-Al₂O₃", "formula": "Al2O3", "space_group": "R-3c", "defect": "Ga on a site of Al next to Hf on a site of Al", "symbol": "Ga_Al–Hf_Al", "level": "(0/-1)", "series": ["Capture at the levels of Ga_Al–Hf_Al in α-Al₂O₃", "Capture at the (0/-1) level of Ga_Al in α-Al₂O₃, alone and with a neighbouring defect", "Capture at the (0/-1) level of Hf_Al in α-Al₂O₃, alone and with a neighbouring defect"], "method": "Every value is calculated by DFT, and not measured, in our plane-wave PAW DFT code. Each is under its method's name: the screened hybrid HSE06; DD-r²SCAN, which is r²SCAN with a share of 1/ε∞ = 0.322 of unscreened exact exchange; the middle-range hybrid HISS; or plain r²SCAN, whose gap is too narrow. The cell has 190 sites, on r²SCAN's lattice, with one mean-value k-point and smooth cutoffs centred on 510 eV (HSE06 and HISS) and 540 eV (DD-r²SCAN and r²SCAN). Each charge's start came from a search of many sites, shapes and spins in r²SCAN and HSE06, on an earlier build. HSE06 relaxed those starts. To find two states that a downhill path joins, one charge's structure is then given the other charge and relaxed. Each method relaxed both states at those spins, and followed each along the line through the minima, with closed shells kept unpolarised. Lower electronic states were searched for at both minima's structures, and not at the other points. The points take a looser SCF tolerance than the default, which moved a test's energy by under 0.2 meV. Where the carrier leaves its orbital on the defect, the difference of the two curves is extended as a straight line. Levels have Kumagai and Oba's correction (Phys. Rev. B 89, 195205), and count from that method's own band edges. The ions beyond the cell are added, as a second vibration that a point charge displaces, to the relaxation energies, Huang–Rhys factors, light, barriers and cross-sections. Cross-sections follow Alkauskas, Yan and Van de Walle (Phys. Rev. B 90, 075202), on each method's anharmonic curves. All take HSE06's electron–phonon coupling with the bands within 26 meV of the edge, uncorrected for the cell's charge, and a point charge's Sommerfeld factor at HSE06's harmonic mean mass. That analysis is by our own code. There is no spin–orbit coupling, dispersion term, vibrational entropy or narrowing of the gap by vibrations.", "lab_check": {"result": "This kind missed most of the marks that were set before it was compared with measurements. Only its levels passed. The figures are HSE06's, mostly for Si, Ge and GaN, and no gate oxide or silicon nitride was checked.", "levels": "Passed in HSE06 and DD-r²SCAN, and missed in the other two. 55 of 57 were found, and missed by 0.13 eV on average (10% of the gap), and by up to 0.67. DD-r²SCAN's missed by 0.13, HISS's by 0.18 and r²SCAN's by 0.28. Differences within a host missed by 0.14 eV, which is 90% of their mean size, though those over 0.2 eV had the right sign in 93% of pairs. The only three in oxides (Ga₂O₃ and ZnO) were all about 0.4 eV too shallow (34 to 71% of their depth). HSE06's gaps of GaN and AlN are 8% too narrow, and the other hybrids' 5 to 16% too wide. Oxides' gaps may be further off.", "relaxation_energies": "Missed. 20 were too large by 0.17 eV on average (53% of the measured mean), as an offset and not a factor, and the other hybrids' were larger still. In GaN about 0.07 eV of that comes from how the measured ones are defined. Changes within a host were good to 28%, and those over 0.1 eV had the right sign in 96% of pairs. Ten phonon energies were 37% too low, largely as they leave out the ions beyond the cell.", "light": "Missed. All 16 energies were too low, by 0.45 eV on average (17%; DD-r²SCAN's missed by 12% and HISS's by 11%) and by up to 1.3 in ZnO, though changes over 0.2 eV within a host all had the right sign. Ten widths in GaN were within 11% on average, but their order was unreliable.", "cross_sections": "Missed badly. 30 of 44 got a value. The 16 that release under three times their relaxation energy were off by a median factor of 10, and by up to 10⁵. The other 14 were off by a median factor of about 6,000, and by up to 10¹⁰ or more, nearly all too low, as were all 7 at attractive centres.", "barriers": "Missed. The cross-sections' own had a value for only 11, which missed by 0.02 eV on average, or as much as their size. Of the 16 classical barriers on the curves, 8 were under 0.1 eV, and the rest were 0.12 to 2.3 eV. So a high barrier or a small cross-section here doesn't show that the real capture is slow."}, "known_error": "A random sample, of 69 levels of 25 defects, was repeated in HSE06 in a cell about twice as large, at one k-point. In gaps over 2 eV the levels moved by 0.3% of the gap on average, the relaxation energies by 1.5% of their mean and the barriers by 5% of theirs. In narrower gaps those were 1.3%, 7% and 27%, the last mostly in a few cases. Cross-sections typically moved under twofold, but at worst by over 10⁵ (in Ge). By the later, fuller set of those repeats, about one in nine distances between the minima, and one in seven Huang–Rhys factors, moved by 10% or more. Searching 26 crossings in all coordinates changed their barriers by about 20% of their mean, and lowered 5 by over 0.1 eV. In a small cell, VASP's HSE06 repeated 172 sums of the two relaxation energies to 0.3% of their mean in the wider gaps, and to 0.5% in the narrower. In one more it ended in another electronic state, and was 55% higher. A barrier that rests on an extended curve is rough. Searching 61 defects again, with three times the random moves, found a lower state at 7 of their 183 stable charges (4%).", "definitions": "Q is the mass-weighted distance along the straight line from the higher charge's minimum (x = 0) to the lower's (x = 1). A charge's relaxation energy is its energy at the other's structure above its own minimum. Its phonon energy is from the cell's curvature along Q about that minimum, and its Huang–Rhys factor counts the phonons in its relaxation. A barrier on the curves is the least classical energy at which the two states meet, with the carrier at its band's edge. Tunnelling or a crossing off the line can make a real activation energy far lower, and a repulsive centre's field adds to it. Marcus's is (released − λ)²/4λ, for the mean relaxation energy λ, where the two are within twofold. A capture is inverted if it releases more than the final charge's relaxation energy. Light's energies are vertical ones, between the level and that band's edge. They're given where they lie in the gap and both charges keep the carrier on the defect, and don't show that it glows. A width is at half height, for a Gaussian. It takes one vibration along the line for all those in the cell, and so is narrower than they would give wherever soft and stiff ones both take part. A cross-section is for direct capture by many phonons alone, into one final structure, and is the coefficient over √(3kT/m), with the density-of-states mass. It leaves out capture through excited or hydrogen-like states, other vibrations, Auger capture and light, so a real one can be far larger. The carrier is taken to be in its band, though many oxides trap holes by themselves. A host's atom between the sites, with an empty site beside it, has sometimes just swung aside by about 1 Å, with its bonds whole. A small v is a vacancy.", "notes_with_values_in_HSE06_unless_they_name_another_method": ["Some of these results are doubtful; see the notes after them."], "band_gap_eV": {"HSE06": 8.11, "DD-r²SCAN": 10.15, "HISS": 9.45, "r²SCAN": 7.15}, "level_above_valence_band_eV": {"HSE06": 5.93, "DD-r²SCAN": 7.11, "HISS": 6.63, "r²SCAN": 5.16}, "distance_between_the_minima_u½Å": {"HSE06": 2.35, "DD-r²SCAN": 2.35, "HISS": 2.31, "r²SCAN": 2.36}, "longest_move_of_an_atom_Å": {"HSE06": 0.17, "DD-r²SCAN": 0.17, "HISS": 0.17, "r²SCAN": 0.17}, "part_of_each_relaxation_energy_from_ions_beyond_the_cell_eV": 0.39, "states": [{"charge": 0, "net_spin_μB": 1, "structure_in_HSE06": "One Hf lies on a 6-fold site of Al, with 6 O at 2.05 to 2.09 Å. One Ga lies on a 6-fold site of Al, with 6 O at 1.87 to 2.42 Å. Those two atoms are 2.67 Å apart.", "relaxation_energy_eV": {"HSE06": 1.53, "DD-r²SCAN": 1.62, "HISS": 1.62, "r²SCAN": 1.49}, "phonon_energy_meV": {"HSE06": 41, "DD-r²SCAN": 42, "HISS": 43, "r²SCAN": 40}, "Huang_Rhys_factor": {"HSE06": 32.0, "DD-r²SCAN": 33.0, "HISS": 32.0, "r²SCAN": 31.0}}, {"charge": -1, "net_spin_μB": 0, "structure_in_HSE06": "One Hf lies 0.38 Å from a 6-fold site of Al, with 6 O at 2.03 to 2.17 Å and 1 Ga at 2.53 Å. One Ga lies on a 6-fold site of Al, with 3 O at 1.92 Å. Those two atoms are 2.53 Å apart.", "relaxation_energy_eV": {"HSE06": 1.6, "DD-r²SCAN": 1.7, "HISS": 1.71, "r²SCAN": 1.55}, "phonon_energy_meV": {"HSE06": 44, "DD-r²SCAN": 46, "HISS": 47, "r²SCAN": 43}, "Huang_Rhys_factor": {"HSE06": 31.0, "DD-r²SCAN": 32.0, "HISS": 32.0, "r²SCAN": 30.0}}], "electron_capture": {"reaction": "Ga_Al–Hf_Al(0) + e⁻ → Ga_Al–Hf_Al(-1)", "centre": "neutral", "energy_released_eV": {"HSE06": 2.19, "DD-r²SCAN": 3.04, "HISS": 2.81, "r²SCAN": 1.99}, "barrier_on_the_curves_eV": {"HSE06": 0.06, "r²SCAN": 0.03}, "Marcus's_barrier_eV": {"HSE06": 0.06, "DD-r²SCAN": 0.29, "HISS": 0.2, "r²SCAN": 0.04}, "emitted_light_eV": {"HSE06": 0.59, "DD-r²SCAN": 1.35, "HISS": 1.1, "r²SCAN": 0.45}, "its_width_at_0_K_eV": {"DD-r²SCAN": 0.74, "HISS": 0.74}, "absorbed_light_that_frees_the_carrier_eV": {"HSE06": 3.72, "DD-r²SCAN": 4.66, "HISS": 4.44, "r²SCAN": 3.48}, "direct_multiphonon_cross_section_at_300_K_cm²": {"HSE06": 6.2e-15, "DD-r²SCAN": 5.8e-17, "HISS": 3.8e-16, "r²SCAN": 1.1e-14}, "its_range_among_the_hybrids_in_decades": 2.0, "in_HSE06": {"coupling_eV_per_u½Å": 0.063, "coupling_taken_at": "Ga_Al–Hf_Al(-1)", "Sommerfeld_factor_at_300_K": 1.0, "coefficient_at_300_K_cm³_per_s": 1.2e-07, "cross_section_cm²": {"150 K": 6.9e-15, "450 K": 6.3e-15}, "its_activation_energy_near_300_K_eV": 0.0}}, "hole_capture": {"reaction": "Ga_Al–Hf_Al(-1) + h⁺ → Ga_Al–Hf_Al(0)", "centre": "attractive", "energy_released_eV": {"HSE06": 5.93, "DD-r²SCAN": 7.11, "HISS": 6.63, "r²SCAN": 5.16}, "barrier_on_the_curves_eV": {"HSE06": "over 2.5", "DD-r²SCAN": "over 2.5", "HISS": "over 2.5", "r²SCAN": "over 2.5"}, "Marcus's_barrier_eV": {"HSE06": "over 2.5", "DD-r²SCAN": "over 2.5", "HISS": "over 2.5", "r²SCAN": 2.18}, "emitted_light_eV": {"HSE06": 4.39, "DD-r²SCAN": 5.49, "HISS": 5.01, "r²SCAN": 3.67}, "its_width_at_0_K_eV": {"HSE06": 0.7, "DD-r²SCAN": 0.72, "HISS": 0.72, "r²SCAN": 0.68}, "absorbed_light_that_frees_the_carrier_eV": {"HSE06": 7.53, "DD-r²SCAN": 8.8, "HISS": 8.34, "r²SCAN": 6.7}, "doubts_on_the_cross_section": "In HSE06 the capture releases over three times its relaxation energy, where one vibration gives far too little, and other routes usually take over. An attractive centre often captures much faster through its hydrogen-like states.", "direct_multiphonon_cross_section_at_300_K_cm²": {"HSE06": "under 1e-24", "DD-r²SCAN": "under 1e-24", "HISS": "under 1e-24", "r²SCAN": "under 1e-24"}, "in_HSE06": {"coupling_eV_per_u½Å": 0.04, "coupling_taken_at": "Ga_Al–Hf_Al(0)", "Sommerfeld_factor_at_300_K": 15.0}}, "agreement_between_methods": {"the_level_lies": {"in the gap's upper half": "HSE06, DD-r²SCAN, HISS and r²SCAN"}, "the_lower_barrier_on_the_curves_is": {"the electron's": "HSE06, DD-r²SCAN, HISS and r²SCAN"}, "the_electron's_capture_is": {"inverted": "HSE06, DD-r²SCAN, HISS and r²SCAN"}, "the_hole's_capture_is": {"inverted": "HSE06, DD-r²SCAN, HISS and r²SCAN"}, "range_of_λ_among_the_hybrids_as_percent_of_its_mean": 6}, "atoms_in_HSE06": {"orbital_that_takes_the_carrier": "By Löwdin's projections at x = 0.5 and one k-point, which can make like atoms differ, it has 33% on Ga1 (mostly s), 28% on Hf1 (mostly d), 7% on O6 (mostly p), 7% on O5 (mostly p) and 7% on O4 (mostly p), and 1% on the half of the atoms that is furthest from the defect.", "bonds_and_near_distances_that_change_most_Å_from_0_to_-1": ["Hf1–Ga1 2.67 → 2.53", "O8–Hf1 2.091 → 2.169", "O9–Hf1 2.091 → 2.169", "O7–Hf1 2.091 → 2.169", "O1–Ga1 1.866 → 1.924", "O2–Ga1 1.866 → 1.924", "O3–Ga1 1.866 → 1.924"], "columns": "atom | place at x = 0, in Å from the defect's middle | move to x = 1, in Å | moments at x = 0 and 1, in μB | Bader charges likewise", "nearest_atoms": ["Hf1 | 0.00 0.00 -1.34 | 0.00 0.00 0.13 | 0.25 0.00 | 2.56 2.45", "Ga1 | 0.00 0.00 1.34 | 0.00 0.00 -0.01 | 0.28 0.00 | 1.57 1.06", "O1 | -0.77 1.58 1.96 | -0.01 0.04 0.04 | 0.03 0.00 | -1.60 -1.64", "O2 | 1.75 -0.12 1.96 | 0.04 -0.01 0.04 | 0.03 0.00 | -1.60 -1.64", "O3 | -0.98 -1.46 1.96 | -0.03 -0.03 0.04 | 0.03 0.00 | -1.60 -1.64", "O4 | 0.89 1.53 -0.31 | 0.01 0.12 -0.13 | 0.09 0.00 | -1.59 -1.60", "O5 | 0.88 -1.54 -0.31 | 0.10 -0.07 -0.13 | 0.09 0.00 | -1.59 -1.60", "O6 | -1.77 0.00 -0.31 | -0.11 -0.05 -0.13 | 0.09 0.00 | -1.59 -1.60", "O7 | -1.00 1.47 -2.44 | -0.02 -0.01 0.00 | 0.01 0.00 | -1.64 -1.66", "O8 | -0.77 -1.60 -2.44 | 0.01 -0.01 0.00 | 0.01 0.00 | -1.64 -1.66", "O9 | 1.77 0.13 -2.44 | 0.00 0.02 0.00 | 0.01 0.00 | -1.64 -1.66"]}, "curves_in_HSE06": {"columns": "x | Q in u½Å | the cell's energy in eV above its own minimum, of Ga_Al–Hf_Al(0) | of Ga_Al–Hf_Al(-1). Brackets mark a point that the curve leaves out, as one charge's electrons are changing their state there or before it, and a dash one that wasn't obtained.", "points": ["-1.88 | -4.42 | 2.721 | –", "-1.23 | -2.90 | 1.318 | (4.221)", "-0.76 | -1.78 | 0.569 | (3.157)", "-0.35 | -0.83 | 0.133 | 2.088", "0.00 | 0.00 | 0.000 | 1.205", "0.25 | 0.59 | 0.070 | 0.695", "0.50 | 1.18 | 0.283 | 0.315", "0.75 | 1.76 | 0.640 | 0.080", "1.00 | 2.35 | 1.140 | 0.000", "1.33 | 3.13 | 2.027 | 0.145", "1.68 | 3.94 | 3.202 | 0.605", "2.03 | 4.76 | 4.664 | 1.403", "2.39 | 5.62 | 6.475 | 2.603"]}, "host_crystal": {"primitive_cell_Å": ["-4.7596 0.0000 0.0000", "2.3798 -4.1219 0.0000", "-2.3798 1.3740 4.3321"], "supercell_matrix": [[-2, -3, -1], [0, 2, -1], [3, 0, -1]], "nearest_image_Å": 12.7, "means_over_directions_in_r²SCAN": {"optical_permittivity": 3.1, "static_permittivity": 10.1, "mean_longitudinal_optical_phonon_meV": 108}, "masses_of_one_band_and_valley_in_HSE06": {"electron": {"density_of_states": 0.38, "harmonic_mean": 0.38}, "hole": {"density_of_states": 2.1, "harmonic_mean": 0.9}}}, "notes_on_the_results": {"notes_with_values_in_HSE06_unless_they_name_another_method": ["Ga_Al–Hf_Al(0) is never the lowest charge (a negative U), by at least 0.26 eV: +1 and -1 are equal at 6.18 eV from the valence band's edge."]}, "run_times": ["HSE06 relaxation and search for lower electronic states in our DFT code, 3 runs (190 atoms): 23 to 33 s each on one H100.", "HSE06 in our DFT code: both charges' relaxations, the points of both curves, and the searches for lower electronic states (190 atoms): 177 s on one H100.", "HSE06 relaxation of the perfect supercell, and band edges in the primitive cell, in our DFT code (190 atoms): 22 s on one H200.", "HSE06 electron–phonon couplings with the band edges in our DFT code (190 atoms): 121 s on one H100.", "DD-r²SCAN in our DFT code: both charges' relaxations, the points of both curves, and the searches for lower electronic states (190 atoms): 242 s on one H100.", "DD-r²SCAN relaxation of the perfect supercell, and band edges in the primitive cell, in our DFT code (190 atoms): 14 s on one H200.", "HISS in our DFT code: both charges' relaxations, the points of both curves, and the searches for lower electronic states (190 atoms): 214 s on one H100.", "HISS relaxation of the perfect supercell, and band edges in the primitive cell, in our DFT code (190 atoms): 28 s on one H200.", "r²SCAN in our DFT code: both charges' relaxations, the points of both curves, and the searches for lower electronic states (190 atoms): 688 s on 32 vCPUs (AMD EPYC 9755).", "r²SCAN relaxation of the perfect supercell, and band edges in the primitive cell, in our DFT code (190 atoms): 12 s on 32 vCPUs (AMD EPYC)."]}